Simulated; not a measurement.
{"formula": "NbNi3", "space_group": "Pmmn", "property": "relaxed structure and ground state", "method": {"name": "LDA", "program": "dft", "in_general": "The crystal is relaxed with density functional theory in a plane-wave PAW code, using LDA, the local density approximation, with spin. DFT starts from a learned potential's guess (PET-MAD or PET-OMat) where that lies near the starting structure, and from the starting structure too where the guess goes far. A few collinear magnetic orders are tried wherever a moment survives, and the relaxation keeps the starting symmetry unless such an order lowers it. All this is at 0 K, for perfectly ordered crystals, without zero-point energy, spin–orbit coupling, a Hubbard U or long-range dispersion forces.", "caveats": ["Its PAW files were made for PBE, and in tests two programs' LDA formation energies typically differed by 0.01 eV per atom, and by 0.02 in oxides."]}, "values": {"volume_Å3_per_atom": 11.57, "density_g_per_cm3": 9.65, "formation_energy_eV_per_atom": -0.351, "band_gap_eV": 0.0, "magnetic_order": "none"}, "structure": {"origin_choice": 2, "cell": {"a": 4.158, "b": 4.998, "c": 4.455}, "sites": [["Nb", "2a", 0.25, 0.25, 0.1518], ["Ni", "2b", 0.25, 0.75, 0.1839], ["Ni", "4e", 0.25, 0.0009, 0.6589]], "relaxed_in": "LDA", "starting_structure": "a measured one from the Crystallography Open Database", "before_relaxation": {"space_group": "Pmmn", "origin_choice": 2, "cell": {"a": 4.25, "b": 5.11, "c": 4.54}, "sites": [["Nb", "2a", 0.25, 0.25, 0.167], ["Ni", "2b", 0.25, 0.75, 0.167], ["Ni", "4e", 0.25, 0, 0.667]]}}, "measured": ["Measured at an unlisted temperature: a = 4.250 Å, b = 5.110 Å and c = 4.540 Å (Zhurnal Neorganicheskoi Khimii 3, 1626, 1958; COD 1522733). The relaxed volume is 6.1% smaller. In the measured cell, the relaxed fractional coordinates put every atom within 0.08 Å of its measured place."], "notes_on_the_results": {"notes": ["Relaxed NbNi₃: space group Pmmn, 8 atoms in the primitive cell, 11.57 Å³ per atom, 9.65 g/cm³", "Neighbours: Nb has 12 Ni at 2.50 to 2.58 Å [anticuboctahedron]. Ni1 has 8 Ni (2 at 2.46, 4 at 2.52 and 2 at 2.65 Å) and 4 Nb (2 at 2.50 and 2 at 2.56 Å) [anticuboctahedron]. Ni2 has 8 Ni at 2.46 to 2.65 Å and 4 Nb (1 at 2.52, 2 at 2.57 and 1 at 2.58 Å) [anticuboctahedron]. The shortest Nb–Nb distance is 3.52 Å.", "Formation energy: −0.351 eV per atom, from bcc Nb (space group Im-3m) and ferromagnetic fcc Ni (space group Fm-3m).", "Magnetism: no moments. No lower state came from starting with parallel spins.", "Band gap (LDA): none, so it is a metal. The density of states at the Fermi level, averaged over about 0.1 eV, is 0.64 per eV per atom."]}, "run_times": {"this_calculation": ["LDA single point, 5 runs (8 atoms): from 8 s (96 k-points, spin-polarised) to 19 s (896 k-points) on 4 vCPUs (Intel Xeon), summing to 64 s.", "LDA relaxation (8 atoms, 420 k-points, 6 steps): 20 s on 4 vCPUs (Intel Xeon).", "LDA single point with band energies (8 atoms, 490 k-points, bands at 380 k-points): 38 s on 4 vCPUs (Intel Xeon).", "Together these used 8.1 vCPU-minutes."]}}